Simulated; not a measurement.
{"formula": "Au4In2Sn", "space_group": "R-3m", "property": "band gap", "method": {"name": "HSE06, without phonons or spin–orbit coupling", "program": "dft", "known_error": "In our tests HSE06 closed several narrow gaps, of up to 0.3 eV, and an optical one of 0.75 eV. A zero can also be false where the real crystal has a lower symmetry."}, "caution": "The crystal's structure or ground state is in some doubt; see the notes after the results.", "structure": {"cell": {"a": 3.738, "c": 38.387}, "sites": [["Au", "6c", 0, 0, 0.1431], ["Au", "6c", 0, 0, 0.3815], ["In", "6c", 0, 0, 0.2364], ["Sn", "3a", 0, 0, 0]], "relaxed_in": "r²SCAN", "starting_structure": "a calculated one from the Alexandria database"}, "values": {"band_gap_eV": 0.0, "band_gap_with_spin_orbit_eV": null}, "ground_state": {"method": "r²SCAN", "program": "dft", "energy_above_hull_meV_per_atom": 75, "band_gap_eV": 0.0, "band_gap_with_spin_orbit_eV": 0.0, "magnetic_order": "none"}, "notes_on_the_results": {"notes": ["HSE06 with spin–orbit coupling wasn't run, since so plain a metal would have no gap with it either.", "The remaining notes are on the crystal's structure and ground state.", "The crystal's relaxation moved far from the starting structure."]}, "run_times": {"this_property": ["HSE06 single point with band energies (7 atoms, 98 k-points, bands at 7 k-points): 60 s on 16 vCPUs (AMD EPYC)."]}}